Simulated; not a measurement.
{"formula": "CoSi", "space_group": "P2_13", "property": "relaxed structure and ground state", "method": {"name": "r²SCAN+rVV10", "program": "dft", "in_general": "The crystal is relaxed with density functional theory in a plane-wave PAW code, using r²SCAN+rVV10, with spin. That is r²SCAN, a meta-GGA functional, with the nonlocal rVV10 term for dispersion forces. DFT starts from a learned potential's guess (PET-MAD or PET-OMat) where that lies near the starting structure, and from the starting structure too where the guess goes far. A few collinear magnetic orders are tried wherever a moment survives, and the relaxation keeps the starting symmetry unless such an order lowers it. All this is at 0 K, for perfectly ordered crystals, without zero-point energy, spin–orbit coupling or a Hubbard U.", "caveats": ["r²SCAN puts the magnetic metals Cr, Fe and Co too low in energy beside many of their compounds, so one that has been made can seem unstable, most of all where that element is among its competing phases. In our tests, the formation energies of CoSb, Co₂P, Zr₂Co, HfCo₂, FeGe, FeSi and Cr₃Si lay about 0.1 to 0.2 eV per atom above measured ones, but those of Pt's alloys with Cr or Fe (CrPt₃, FePt, FePt₃ and Fe₃Pt) lay about as far below."]}, "notes": ["r²SCAN puts the magnetic metals Cr, Fe and Co too low in energy beside many of their compounds, so one that has been made can seem unstable, most of all where that element is among its competing phases. In our tests, the formation energies of CoSb, Co₂P, Zr₂Co, HfCo₂, FeGe, FeSi and Cr₃Si lay about 0.1 to 0.2 eV per atom above measured ones, but those of Pt's alloys with Cr or Fe (CrPt₃, FePt, FePt₃ and Fe₃Pt) lay about as far below."], "structure": {"cell": {"a": 4.375}, "sites": [["Co", "4a", 0.1041, 0.1041, 0.1041], ["Si", "4a", 0.4063, 0.4063, 0.4063]], "relaxed_in": "r²SCAN+rVV10", "starting_structure": "a measured one from the Crystallography Open Database", "before_relaxation": {"space_group": "P2_13", "cell": {"a": 4.438}, "sites": [["Co", "4a", 0.11, 0.11, 0.11], ["Si", "4a", 0.407, 0.407, 0.407]]}}, "values": {"volume_Å3_per_atom": 10.47, "density_g_per_cm3": 6.9, "formation_energy_eV_per_atom": -0.504, "cohesive_energy_eV_per_atom": 5.41, "band_gap_eV": 0.0, "magnetic_order": "none"}, "measured": ["Measured at an unlisted temperature: a = 4.438 Å (Boren, Arkiv foer Kemi, Mineralogi och Geologi, A 11, 1, 1933; COD 1010036). Cells that old were often given in kX units, and so may be 0.2% too short. The relaxed volume is 4.2% smaller. In the measured cell, the relaxed fractional coordinates put every atom within 0.05 Å of its measured place."], "notes_on_the_results": {"notes": ["Relaxed CoSi: space group P2_13, 8 atoms in the primitive cell, 10.47 Å³ per atom, 6.90 g/cm³", "Neighbours: Co has 7 Si (1 at 2.29, 3 at 2.31 and 3 at 2.40 Å) and 6 Co at 2.69 Å. Si has 7 Co (1 at 2.29, 3 at 2.31 and 3 at 2.40 Å) and 6 Si at 2.71 Å.", "Formation energy: −0.504 eV per atom, from ferromagnetic fcc Co (space group Fm-3m, lower in r²SCAN+rVV10 than its usual form) and Si (space group Fd-3m).", "Cohesive energy: 5.41 eV per atom, from free atoms. The elements' own are Co 4.99, Si 4.82. The calculated values leave out spin–orbit coupling, which lowers the cohesive energy of this crystal by 0.06 eV per atom, to 5.35. That estimate has only the changes in the elements' own cohesive energies.", "Magnetism: no moments. No lower state came from starting with parallel or opposed spins.", "Band gap (r²SCAN+rVV10): none, as the valence and conduction bands overlap, by at least 0.21 eV. The density of states at the Fermi level, averaged over about 0.1 eV, is 0.14 per eV per atom."]}, "run_times": {"this_calculation": ["The learned potential PET-OMat, first guess at the structure, which DFT may not use (8 atoms): 12 s on 4 vCPUs (AMD EPYC).", "r²SCAN+rVV10 single point, 5 runs (8 atoms): from 4 s (432 k-points, light settings) to 7 s (432 k-points, spin-polarised, light settings) on 4 vCPUs (AMD EPYC), summing to 28 s.", "r²SCAN+rVV10 single point, 5 runs (spin-polarised, light settings): from 9 s (16 atoms, 6×6×6 k-mesh) to 33 s (16 atoms, 216 k-points) on 16 vCPUs, summing to 1.7 min.", "r²SCAN+rVV10 relaxation (8 atoms, 432 k-points, 8 steps): 10 s on 4 vCPUs (AMD EPYC).", "r²SCAN+rVV10 single point with band energies, 2 runs (8 atoms, 9×9×9 k-mesh): 5 s (bands at 9 k-points) and 9 s (bands at 162 k-points) on 4 vCPUs (AMD EPYC).", "r²SCAN+rVV10 single point with band energies (8 atoms, 9×9×9 k-mesh, bands at 508 k-points): 9 s on 16 vCPUs (AMD EPYC).", "Together these used 34 vCPU-minutes."]}}